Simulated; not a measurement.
{"formula": "La2NiIrZn4", "space_group": "Amm2", "property": "surface energy and work function", "of": {"face": "(0 0 1)", "terminations": ["La, with 2 Zn at 1.01 Å beneath it as cut", "La, with 2 Zn at 1.06 Å beneath it as cut"]}, "method": {"name": "r²SCAN on a slab", "program": "dft", "known_error": "In our r²SCAN tests, work functions were 0.2 eV too low on average and up to 0.7 (37 faces of 16 crystals), and five elements' mean surface energies within 21% of measurement; compounds' are untested."}, "notes": ["The slab has no spin, so any moment that Ni would take up at the face is left out.", "The surface stress is rough: in our test on one face of a metal, it went from 0.8 to 1.9 N/m with the mesh and the thickness.", "The cut breaks 25.9 La–Zn (3.30 to 3.40 Å), 6.5 La–La (3.99 Å), 3.2 La–Ir (2.73 Å) and 3.2 La–Ni (2.67 Å) bonds per nm², for the two new faces together.", "The slab's two sides differ, so its energy and stress are their means, and any pair of numbers is in the order of the terminations.", "The slab is bare and stoichiometric. A learned potential (PET-OMat) chose its cut and starting positions, from which r²SCAN relaxed it, with its middle held. A reconstruction may have been missed, and no other thickness was tried.", "The values leave out spin–orbit coupling."], "structure": {"cell": {"a": 7.626, "b": 4.051, "c": 9.928}, "sites": [["La", "2a", 0, 0, 0], ["La", "2b", 0.5, 0, 0.1167], ["Ni", "2a", 0, 0, 0.2688], ["Ir", "2b", 0.5, 0, 0.8418], ["Zn", "4c", 0.1902, 0, 0.7181], ["Zn", "4c", 0.2916, 0, 0.3929]], "relaxed_in": "r²SCAN", "starting_structure": "a calculated one from the Open Quantum Materials Database", "slab": {"atoms": 24, "thickness_A": 14.9, "surface_cell": {"a": 4.05, "b": 7.63, "gamma": 90.0}}}, "values": {"mean_surface_energy_J_per_m2": 1.05, "work_function_eV": [2.55, 2.59], "mean_tensile_surface_stress_averaged_over_directions_N_per_m": 1.2, "outer_atoms_move_out_from_slab_middle_A": [{"La": -0.04}, {"La": -0.17}]}, "ground_state": {"method": "r²SCAN", "program": "dft", "energy_above_hull_meV_per_atom": 10, "magnetic_order": "none"}, "run_times": {"this_property": ["The learned potential PET-OMat, first guess at the structure, which DFT may not use (8 atoms): 9 s on 4 vCPUs (AMD EPYC).", "The learned potential PET-OMat, screening and relaxations of candidate slabs, 3 runs (at most 112 atoms): from 45 s (1 face) to 4.3 min (13 faces) on 16 vCPUs (AMD EPYC), summing to 5.9 min.", "r²SCAN relaxation in a fixed cell, 4 runs (cell with vacuum): from 63 s (16 atoms, 81 k-points, 5 steps) to 3.8 min (32 atoms, 35 k-points, 6 steps) on 16 vCPUs, summing to 7.2 min.", "r²SCAN single point, 8 runs: from 17 s (8 atoms, 1,568 k-points) to 3.8 min (48 atoms, 48 k-points, cell with vacuum) on 16 vCPUs, summing to 13 min.", "Together these used 6.9 vCPU-hours.", "These runs were for 4 cuts of its faces together."]}}